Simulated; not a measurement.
{"material": "amorphous SiO₂/largely crystalline HfO₂ with an oxide layer of 50% C and 50% Ta", "family": "dipole layers between amorphous silica and largely crystalline hafnia", "design": {"dopant": "Ta", "codopant": "C", "share": 50}, "added_cations_1e14_per_cm2": {"C": 3.63, "Ta": 3.63}, "method": "Learned potentials made this structure. NEP89 quenched the two films, and PET-MAD relaxed them, and then, with every mass set to 25 u, melted the middle of the stack at 5000 K, held it at 3200 K for 4.5 ps, cooled it to 1400 K in 9 ps and then to 100 K, and relaxed it. r²SCAN at 500 eV (PAW, Γ point, dipole correction) then relaxed it for up to 12 steps, towards 0.12 eV/Å. Atoms tagged 0 stayed where the potentials put them, and those tagged 2 moved as one body. The undoped stacks' and crystalline oxides' values were calculated beforehand in the DFT code, with the same PAW files. A threshold shift is the vacuum step of a blank, which is the same stack with a layer of HfO₂, less this stack's. In trials with C alone, no chain of bonds joined the silica to the hafnia in 12 of 16 cells. The shift of such a cell is that of two separate faces with the oxide between them, and not of a bonded gate stack. About half of the carbon was free CO₂.", "check_against_measurements": "This method missed its check: for six elements, differences between mean shifts were 0.32 V off, where 0.25 was allowed and predicting no change gives 0.44. That supports a large change's direction, and not its size. The other quantities are unchecked.", "limits": "There is no silicon channel, gate metal or fixed charge, and the layer was put at the interface by hand. The potentials have no explicit long-range electrostatics. PET-MAD's energies favour large dipoles more than r²SCAN's do, so it probably exaggerates differences between layers. The slab's free faces can set its gap. The melt's height is fixed by an assumed volume for each oxide, which the added thickness mostly repeats.", "note": "This is one small glass. Its step scatters from glass to glass by 0.6 to 1.2 V, depending on the layer, so only the mean of many is a prediction. A state's shares are as the DFT code divides it among the atoms, and another division would give other shares.", "zero_of_the_shifts": "The blank only adds HfO₂ to HfO₂, which should shift nothing, yet its vacuum step lies 0.26 ± 0.05 V from that of the stack with no layer, for an unknown cause. So the zero of these shifts is unsure by about that much, and those from the blank were mostly more negative than the measured ones.", "threshold_shift_of_all_cells_V": {"mean": -0.28, "standard_error": 0.088, "cells": 122, "mean_from_the_stack_with_no_layer": -0.017}, "r2SCAN": {"vacuum_step_hafnia_less_silica_eV": -0.597, "slab_gap_eV": 3.785, "highest_filled_state_shares": {"O": 0.94, "Si": 0.0, "Hf": 0.05, "Ta": 0.01, "C": 0.0}, "lowest_empty_state_shares": {"O": 0.33, "Si": 0.01, "Hf": 0.07, "Ta": 0.58, "C": 0.02}, "threshold_shift_V": -0.821, "largest_force_left_eV_per_angstrom": 0.057, "dopants": {"C": {"effective_coordination_number": 2.89, "oxygen_bond_angstrom": 1.278, "share_of_its_oxygens_on_Si": 0.33, "share_of_its_oxygens_on_Hf": 0.33}, "Ta": {"effective_coordination_number": 4.75, "oxygen_bond_angstrom": 1.932, "share_of_its_oxygens_on_Si": 0.1, "share_of_its_oxygens_on_Hf": 0.7}}, "Si_O_Si_bridges": 44, "oxygens_on_one_Si": 8, "O_O_bonds": 0}, "structure_from_the_learned_potentials": {"cell_angstrom": [10.5, 10.5, 30.0], "elements": "O O O O O O Si O O O O O Si Si O O Si O O Si O O Si Si O O O Si O Si Si O O O O O Si O O O Si O O Si Si Si O Si Si Si Si Si O O Si Si O O O O O Si O O Si O O O O O O O Hf O Hf Hf O Hf Hf Hf O Hf O O O O O O O Hf Hf O Hf Hf O O O O Hf O O O Hf O O O O Hf O O O O O Hf O O O Hf Hf Hf O Hf O O O Hf Hf O O O O O O O O O O Hf Hf O O O Hf O O O O O O O O Ta Ta O O C Ta C Ta O O C O O O C O O O O", "tags": "11011101000011110100001111110101011001101010001011111001111110011000000121112121222212212121211121221121211211122111211112222122112212222121112211111111111111111111111111", "positions_angstrom": [[8.956, 3.295, 11.416], [3.919, 7.804, 13.42], [5.738, 10.232, 6.311], [6.368, 7.421, 14.065], [0.866, 4.25, 12.543], [5.862, 10.368, 10.017], [6.43, 6.566, 7.54], [2.939, 5.778, 13.784], [1.25, 0.537, 7.425], [0.655, 1.933, 5.304], [3.642, 8.702, 6.75], [6.142, 5.999, 9.061], [4.623, 3.626, 10.902], [4.876, 6.387, 9.969], [10.026, 1.336, 9.06], [6.0, 9.345, 12.338], [0.728, 7.141, 7.941], [1.857, 1.88, 9.814], [9.621, 7.134, 5.394], [8.644, 1.46, 8.279], [10.139, 5.967, 7.698], [3.02, 0.403, 5.632], [5.48, 7.873, 12.788], [9.891, 9.639, 11.718], [10.057, 5.69, 10.822], [8.381, 9.603, 11.042], [0.925, 7.485, 9.495], [2.335, 4.983, 12.426], [0.461, 9.756, 5.199], [7.615, 7.996, 15.013], [0.999, 1.764, 8.461], [4.176, 4.927, 10.044], [2.16, 6.698, 7.288], [0.622, 10.267, 10.858], [6.24, 3.675, 11.236], [4.944, 6.432, 6.825], [1.363, 0.512, 5.808], [7.696, 2.376, 9.298], [10.41, 8.085, 11.89], [7.773, 0.113, 8.053], [4.447, 0.616, 9.741], [8.379, 9.39, 5.882], [4.006, 2.111, 18.549], [7.14, 9.61, 6.939], [4.124, 10.233, 6.689], [3.674, 7.267, 7.46], [7.194, 1.292, 11.715], [10.28, 2.947, 6.289], [0.597, 6.941, 10.956], [8.914, 0.07, 14.351], [1.89, 0.742, 11.017], [7.515, 2.676, 10.893], [9.795, 0.014, 15.735], [0.056, 8.493, 7.345], [9.87, 8.713, 5.892], [6.884, 10.245, 11.288], [3.501, 3.876, 12.116], [2.006, 6.303, 11.516], [4.503, 2.207, 10.13], [2.019, 10.159, 16.647], [9.84, 0.15, 13.008], [9.252, 5.818, 6.342], [8.962, 2.128, 6.827], [5.325, 6.965, 11.431], [9.868, 4.533, 11.923], [9.746, 4.379, 5.698], [3.961, 7.389, 9.055], [6.796, 8.162, 7.603], [7.65, 5.815, 6.747], [4.055, 0.388, 8.182], [0.745, 3.134, 7.604], [3.297, 10.485, 10.719], [5.187, 6.544, 23.271], [2.053, 3.868, 19.898], [9.546, 6.286, 17.061], [8.609, 3.586, 18.779], [5.186, 2.66, 24.744], [6.957, 7.258, 19.977], [3.436, 3.956, 24.374], [8.853, 9.378, 17.702], [1.687, 2.661, 24.747], [6.938, 9.207, 24.372], [10.437, 0.177, 22.986], [6.936, 2.706, 22.79], [1.357, 1.514, 14.659], [5.189, 7.912, 24.742], [5.186, 10.352, 24.796], [1.494, 1.672, 21.155], [3.435, 2.705, 22.789], [10.449, 7.714, 20.588], [3.437, 9.207, 24.372], [3.6, 4.757, 17.816], [6.934, 3.956, 24.374], [0.26, 3.652, 20.895], [5.74, 6.173, 21.137], [4.827, 3.661, 20.459], [3.437, 0.178, 22.982], [8.749, 4.065, 20.927], [8.685, 6.542, 23.272], [10.44, 7.957, 22.786], [10.113, 2.374, 19.588], [8.637, 0.876, 21.156], [10.437, 9.204, 24.373], [10.369, 4.884, 18.949], [3.438, 5.429, 22.985], [6.564, 9.171, 20.352], [5.338, 1.157, 21.139], [1.686, 6.542, 23.27], [1.396, 2.789, 17.168], [8.685, 6.816, 21.12], [6.947, 4.952, 19.188], [8.687, 7.911, 24.743], [8.686, 10.353, 24.801], [6.641, 4.251, 21.075], [5.911, 7.208, 18.092], [1.622, 6.741, 21.206], [10.438, 2.704, 22.792], [5.197, 3.637, 18.409], [10.472, 0.421, 20.218], [1.859, 8.112, 17.034], [7.954, 1.36, 14.647], [5.188, 1.293, 23.272], [3.438, 7.956, 22.787], [1.686, 5.102, 24.797], [5.186, 5.102, 24.799], [2.872, 8.61, 20.612], [1.686, 1.292, 23.274], [8.688, 2.662, 24.747], [7.424, 8.864, 16.369], [6.99, 2.512, 19.582], [8.683, 5.102, 24.8], [6.935, 5.428, 22.984], [0.056, 0.264, 18.19], [6.94, 7.957, 22.786], [1.686, 7.911, 24.741], [6.939, 0.18, 22.984], [1.688, 10.352, 24.799], [3.511, 1.913, 20.429], [10.436, 3.956, 24.376], [8.856, 5.263, 13.037], [8.562, 7.328, 18.45], [3.304, 10.415, 20.104], [8.689, 1.294, 23.275], [10.434, 5.429, 22.986], [1.814, 1.541, 12.463], [9.114, 2.229, 17.097], [2.396, 7.555, 14.987], [1.168, 5.944, 17.027], [8.232, 9.145, 14.019], [3.916, 7.75, 17.271], [9.422, 3.814, 14.635], [1.782, 4.396, 18.069], [7.897, 2.885, 15.851], [6.309, 2.984, 16.799], [1.603, 8.042, 19.002], [8.524, 4.5, 14.04], [0.799, 1.012, 16.546], [1.833, 0.834, 13.632], [6.98, 0.511, 20.242], [10.374, 8.216, 16.844], [8.457, 4.586, 16.983], [3.07, 7.07, 14.083], [1.061, 9.418, 21.069], [7.534, 0.244, 18.488], [8.595, 6.765, 15.369], [4.71, 7.57, 18.245], [9.382, 9.25, 19.772], [2.265, 10.209, 13.672], [4.319, 7.761, 19.467], [7.321, 4.338, 14.401]]}, "structure_after_r2SCAN": {"cell_angstrom": [10.5, 10.5, 30.0], "elements": "O O O O O O Si O O O O O Si Si O O Si O O Si O O Si Si O O O Si O Si Si O O O O O Si O O O Si O O Si Si Si O Si Si Si Si Si O O Si Si O O O O O Si O O Si O O O O O O O Hf O Hf Hf O Hf Hf Hf O Hf O O O O O O O Hf Hf O Hf Hf O O O O Hf O O O Hf O O O O Hf O O O O O Hf O O O Hf Hf Hf O Hf O O O Hf Hf O O O O O O O O O O Hf Hf O O O Hf O O O O O O O O Ta Ta O O C Ta C Ta O O C O O O C O O O O", "tags": "11011101000011110100001111110101011001101010001011111001111110011000000121112121222212212121211121221121211211122111211112222122112212222121112211111111111111111111111111", "positions_angstrom": [[8.989, 3.065, 11.37], [3.93, 7.687, 13.505], [5.738, 10.232, 6.311], [6.352, 7.052, 13.952], [0.895, 4.046, 12.519], [5.806, 10.174, 10.011], [6.43, 6.566, 7.54], [3.117, 5.572, 13.634], [1.25, 0.537, 7.425], [0.655, 1.933, 5.304], [3.642, 8.702, 6.75], [6.142, 5.999, 9.061], [4.653, 3.51, 10.846], [4.833, 6.306, 9.936], [10.024, 1.342, 9.052], [6.027, 9.158, 12.355], [0.728, 7.141, 7.941], [1.837, 1.796, 9.833], [9.621, 7.134, 5.394], [8.644, 1.46, 8.279], [10.139, 5.967, 7.698], [3.02, 0.403, 5.632], [5.456, 7.688, 12.78], [9.846, 9.441, 11.626], [10.027, 5.496, 10.854], [8.336, 9.413, 10.946], [0.902, 7.37, 9.509], [2.351, 4.79, 12.369], [0.461, 9.756, 5.199], [7.622, 7.492, 14.923], [0.999, 1.764, 8.461], [4.201, 4.808, 9.961], [2.16, 6.698, 7.288], [0.546, 10.133, 10.764], [6.258, 3.562, 11.219], [4.944, 6.432, 6.825], [1.363, 0.512, 5.808], [7.662, 2.347, 9.262], [10.374, 7.907, 11.838], [7.773, 0.113, 8.053], [4.431, 0.498, 9.747], [8.379, 9.39, 5.882], [3.939, 1.431, 18.452], [7.14, 9.61, 6.939], [4.124, 10.233, 6.689], [3.674, 7.267, 7.46], [7.166, 1.128, 11.637], [10.28, 2.947, 6.289], [0.567, 6.752, 10.943], [8.88, -0.427, 14.302], [1.83, 0.584, 10.977], [7.508, 2.538, 10.873], [9.807, -0.515, 15.64], [0.056, 8.493, 7.345], [9.87, 8.713, 5.892], [6.858, 10.067, 11.256], [3.498, 3.69, 12.01], [1.982, 6.117, 11.48], [4.543, 2.076, 10.113], [2.008, 9.54, 16.605], [9.723, -0.12, 12.948], [9.252, 5.818, 6.342], [8.962, 2.128, 6.827], [5.217, 6.828, 11.419], [9.879, 4.299, 11.926], [9.746, 4.379, 5.698], [3.961, 7.389, 9.055], [6.796, 8.162, 7.603], [7.65, 5.815, 6.747], [4.055, 0.388, 8.182], [0.745, 3.134, 7.604], [3.249, 10.355, 10.668], [5.095, 5.81, 23.181], [1.97, 3.17, 19.828], [9.468, 5.675, 16.958], [8.537, 2.93, 18.715], [5.094, 1.926, 24.654], [6.875, 6.547, 19.892], [3.344, 3.222, 24.284], [8.801, 8.754, 17.662], [1.595, 1.926, 24.657], [6.846, 8.473, 24.282], [10.345, -0.557, 22.896], [6.844, 1.972, 22.7], [1.347, 1.021, 14.652], [5.097, 7.178, 24.652], [5.094, 9.618, 24.706], [1.427, 0.966, 21.074], [3.343, 1.971, 22.7], [10.372, 7.015, 20.511], [3.345, 8.472, 24.282], [3.524, 4.126, 17.781], [6.842, 3.222, 24.284], [0.177, 2.986, 20.839], [5.65, 5.469, 21.051], [4.745, 2.954, 20.381], [3.345, -0.556, 22.892], [8.663, 3.388, 20.863], [8.593, 5.808, 23.182], [10.348, 7.222, 22.696], [10.017, 1.701, 19.551], [8.55, 0.17, 21.076], [10.345, 8.47, 24.283], [10.308, 4.235, 18.914], [3.346, 4.694, 22.895], [6.484, 8.477, 20.235], [5.247, 0.443, 21.05], [1.594, 5.808, 23.18], [1.325, 2.173, 17.143], [8.594, 6.119, 21.025], [6.86, 4.279, 19.116], [8.595, 7.177, 24.653], [8.594, 9.619, 24.711], [6.561, 3.54, 21.002], [5.818, 6.533, 17.985], [1.514, 6.0, 21.111], [10.346, 1.97, 22.702], [5.099, 2.977, 18.332], [10.408, -0.255, 20.166], [1.776, 7.491, 16.982], [7.832, 0.778, 14.618], [5.096, 0.559, 23.182], [3.346, 7.221, 22.698], [1.594, 4.368, 24.707], [5.094, 4.368, 24.709], [2.796, 7.93, 20.538], [1.595, 0.558, 23.184], [8.596, 1.927, 24.657], [7.4, 8.34, 16.273], [6.918, 1.842, 19.507], [8.591, 4.368, 24.71], [6.843, 4.694, 22.894], [-0.003, -0.372, 18.127], [6.848, 7.222, 22.697], [1.594, 7.176, 24.651], [6.847, -0.554, 22.894], [1.596, 9.617, 24.71], [3.433, 1.215, 20.327], [10.344, 3.222, 24.286], [8.858, 4.868, 13.097], [8.486, 6.693, 18.354], [3.219, 9.718, 19.99], [8.597, 0.559, 23.185], [10.342, 4.694, 22.896], [1.769, 1.285, 12.474], [8.972, 1.615, 17.048], [2.272, 7.194, 14.873], [1.09, 5.329, 16.955], [8.347, 8.595, 13.947], [3.814, 7.048, 17.165], [9.389, 3.272, 14.576], [1.701, 3.779, 18.028], [7.806, 2.326, 15.786], [6.204, 2.405, 16.695], [1.501, 7.381, 18.935], [8.502, 3.988, 14.008], [0.793, 0.386, 16.511], [1.714, 0.433, 13.546], [6.896, -0.176, 20.16], [10.297, 7.613, 16.742], [8.389, 3.984, 16.926], [3.084, 6.844, 14.023], [1.0, 8.715, 21.015], [7.465, -0.4, 18.413], [8.502, 6.199, 15.304], [4.612, 6.874, 18.144], [9.333, 8.581, 19.707], [1.988, 9.76, 13.408], [4.208, 7.044, 19.362], [7.286, 3.794, 14.299]]}, "run_times": ["melt and quench of 2 cells with the learned potential PET-MAD, 64 runs (170 atoms): 2,721 to 7,234 s each on 4 vCPUs (AMD EPYC, Intel Xeon).", "r²SCAN relaxation, 125 runs (170 atoms): 143 to 1,451 s each on 16 vCPUs (AMD EPYC, Intel Xeon).", "HSE06 single point, 4 runs (170 atoms): 526 to 774 s each on 16 vCPUs (AMD EPYC, Intel Xeon)."]}